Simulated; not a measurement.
{"formula": "Rb2Np2TiS6", "space_group": "C2/m", "property": "band gap", "method": {"name": "HSE06, without phonons or spin–orbit coupling", "program": "dft", "known_error": "We have no test on such magnets, and in our tests on four magnetic dioxides of actinides HSE06 missed the measured gap by 0.3 eV on average."}, "notes": ["The least direct gap is taken within one spin.", "HSE06 can hold up moments and open a false gap in a compound that is really a metal, as many with one d electron or a mixed valence are.", "HSE06 with spin–orbit coupling isn't set up here for magnets.", "Spin–orbit coupling, which is left out, splits a partly filled f shell, and may change this gap markedly.", "Coordinates of k are in the reciprocal axes of the conventional cell.", "The remaining notes are on the crystal's structure and ground state.", "A partly filled 5f shell has several states in r²SCAN, and a calculation can end in one that is up to 0.1 eV per atom above the lowest, with another gap and another ranking of the magnetic orders.", "The ground state's moments on neptunium are the spins alone, without the orbital moments that spin–orbit coupling brings. The real moments on neptunium, and their order, may be quite different, or they may vanish.", "r²SCAN puts the filled 5f levels of neptunium too high and the empty ones too low, which can close a gap, and then makes its magnetic order unreliable.", "r²SCAN+rVV10 can give a metal moments that are too large, or that the real one lacks, and can choose the wrong order."], "caution": "The crystal's structure or ground state is in some doubt; see the notes after the results.", "structure": {"cell": {"a": 6.82, "b": 11.648, "c": 8.069, "beta": 106.8}, "sites": [["Rb", "4g", 0, 0.1717, 0], ["Np", "4h", 0, 0.3335, 0.5], ["Ti", "2c", 0, 0, 0.5], ["S", "4i", 0.2384, 0, 0.3158], ["S", "8j", 0.2175, 0.1528, 0.6861]], "relaxed_in": "r²SCAN+rVV10", "starting_structure": "a calculated one from the Alexandria database"}, "values": {"band_gap_eV": 0.42, "gap_type": "indirect", "valence_top_at": "Γ", "conduction_bottom_at": "zone-boundary point k = (0, 1, 0)", "least_direct_gap_eV": 0.74, "least_direct_gap_at": "Γ", "band_gap_with_spin_orbit_eV": null}, "ground_state": {"method": "r²SCAN+rVV10", "program": "dft", "energy_above_hull_meV_per_atom": 61, "band_gap_eV": 0.0, "band_gap_with_spin_orbit_eV": 0.0, "magnetic_order": "ferromagnetic", "kind_of_order_is_decided_in_this_method": false}, "notes_on_the_results": {"notes": ["Both edges belong to the majority spin.", "The remaining notes are on the crystal's structure and ground state.", "The magnetic order is undecided, since the lowest states are too close to rank with confidence.", "The ground state's bands, in r²SCAN+rVV10, touch or overlap only slightly, and that functional can close a real gap.", "Spin–orbit coupling takes the ground state's density of states at the Fermi level from 0.10 to 0.36 per eV per atom."]}, "run_times": {"this_property": ["HSE06 single point with band energies, 3 runs (11 atoms, 48 k-points, spin-polarised): from 9.4 min to 43 min (both of those: bands at 4 k-points) on 16 vCPUs (Intel Xeon), summing to 89 min.", "PBEsol+U single point, 2 runs (11 atoms, 12 k-points, spin-polarised): 18 to 52 s each on 4 vCPUs (Intel Xeon).", "PBEsol+U search for the lowest filling of the orbitals (11 atoms, 12 k-points, spin-polarised, light settings): 2.4 min on 4 vCPUs (Intel Xeon).", "Together these used 24 vCPU-hours."]}}